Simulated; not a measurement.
{"formula": "TlIr2F11", "space_group": "Ibam", "property": "Bader charges", "method": {"name": "r²SCAN, with Bader's analysis of the density", "program": "our DFT code", "known_error": "In our tests on over 100 crystals, our DFT code's and VASP's mean charges of an element differed by 0.01 e in the median, and by about 0.3 e at most, in perchlorates, where our DFT code's match a calculation with all the electrons."}, "notes": ["Sites are numbered by element in the order of the structure's list, and are given only where an element's atoms differ by 0.05 e or more.", "A Bader charge is not an oxidation state: in a salt it's usually smaller, and in an alloy it also counts how the atoms share the space.", "Our own script averages the atoms' charges, and gives any maximum of the density on a bond between two like atoms of a non-metal or metalloid to those atoms.", "The values leave out spin–orbit coupling.", "The remaining notes are on the crystal's structure and ground state.", "The ground state's two gaps alone don't show whether spin–orbit coupling has inverted the bands.", "The magnetic orders were compared without spin–orbit coupling, which is strong on Ir, and can change which is lowest.", "r²SCAN can choose the wrong magnetic order, or give one to a crystal that really has none."], "caution": "The crystal's structure or ground state is in some doubt; see the notes after the results.", "values": {"mean_charges_e": {"Tl": 0.98, "Ir": 2.51, "F": -0.55}, "charges_of_unlike_sites_e": {"F1": -0.59, "F2": -0.5, "F3": -0.55, "F4": -0.55}, "mean_basin_volumes_Å3": {"Tl": 30.6, "Ir": 11.0, "F": 15.3}}, "structure": {"cell": {"a": 9.244, "b": 9.692, "c": 11.096}, "sites": [["Tl", "4a", 0, 0, 0.25], ["Ir", "8j", 0.1293, 0.3372, 0], ["F", "4d", 0.5, 0, 0], ["F", "8j", 0.2471, 0.1823, 0], ["F", "16k", 0.0153, 0.2541, 0.1197], ["F", "16k", 0.243, 0.4201, 0.1202]], "relaxed_in": "r²SCAN", "starting_structure": "a calculated one from the Alexandria database"}, "ground_state": {"method": "r²SCAN", "program": "our DFT code", "energy_above_hull_meV_per_atom": 20, "magnetic_order": "ferromagnetic", "kind_of_order_is_decided_in_this_method": false}, "notes_on_the_results": {"notes": ["The basins leave out 11% of the cell, where the density is under 0.001 electrons per bohr³.", "The remaining notes are on the crystal's structure and ground state.", "The magnetic order is undecided, since the lowest states are too close to rank with confidence.", "Without a U, the gap in r²SCAN of a compound with moments on an open d shell can be several times too narrow."]}, "run_times": {"this_property": ["Our DFT code, r²SCAN single point with Bader charges (28 atoms, 6×6×6 k-mesh, spin-polarised): 2.2 min on 16 vCPUs (Intel Xeon)."]}}